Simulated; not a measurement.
{"material": "amorphous SiO₂/largely crystalline HfO₂ with an oxide layer of 50% Gd and 50% Ti", "family": "dipole layers between amorphous silica and largely crystalline hafnia", "design": {"dopant": "Gd", "codopant": "Ti", "share": 50}, "added_cations_1e14_per_cm2": {"Gd": 3.63, "Ti": 3.63}, "method": "Learned potentials made this structure. NEP89 quenched the two films, and PET-MAD relaxed them, and then, with every mass set to 25 u, melted the middle of the stack at 5000 K, held it at 3200 K for 4.5 ps, cooled it to 1400 K in 9 ps and then to 100 K, and relaxed it. r²SCAN in VASP at 420 eV (PAW, Γ point, dipole correction) then relaxed it for up to 12 steps, towards 0.12 eV/Å. Atoms tagged 0 stayed where the potentials put them, and those tagged 2 moved as one body. A threshold shift is the vacuum step of a blank, which is the same stack with a layer of HfO₂, less this stack's. The learned potential is poor for open 4f shells, so it melted Y in place of Gd, and only the DFT relaxation tells the two apart. There Gd is trivalent, with its 4f electrons held in the core, so their levels are left out of the gap. Our DFT code has no PAW file of Eu, Gd or Yb with 4f in the core, so VASP calculated these cells. The undoped ones are our DFT code's.", "check_against_measurements": "This method missed its check: for six elements, differences between mean shifts were 0.32 V off, where 0.25 was allowed and predicting no change gives 0.44. That supports a large change's direction, and not its size. The other quantities are unchecked. Measured with Gd alone, in other stacks: about −0.35 V from a cap of unknown dose, though +0.11 V without the gate's silicon overlayer (Caraveo-Frescas et al., Applied Physics Letters, 2012). Measured with Ti alone, in other stacks: about +0.25 V for 1 nm of its oxide (Maeng et al., Applied Physics Letters 96, 082905, 2010).", "limits": "There is no silicon channel, gate metal or fixed charge, and the layer was put at the interface by hand. The potentials have no explicit long-range electrostatics. PET-MAD's energies favour large dipoles more than r²SCAN's do, so it probably exaggerates differences between layers. The slab's free faces can set its gap. The melt's height is fixed by an assumed volume for each oxide, which the added thickness mostly repeats.", "note": "This is one small glass. Its step scatters from glass to glass by 0.6 to 1.2 V, depending on the layer, so only the mean of many is a prediction. A state's shares are of its weight inside VASP's PAW spheres, and another division would give other shares.", "zero_of_the_shifts": "The blank only adds HfO₂ to HfO₂, which should shift nothing, yet its vacuum step lies 0.26 ± 0.05 V from that of the stack with no layer, for an unknown cause. So the zero of these shifts is unsure by about that much, and those from the blank were mostly more negative than the measured ones.", "threshold_shift_of_all_cells_V": {"mean": -0.309, "standard_error": 0.072, "cells": 126, "mean_from_the_stack_with_no_layer": -0.04}, "r2SCAN": {"vacuum_step_hafnia_less_silica_eV": -1.438, "slab_gap_eV": 3.187, "highest_filled_state_shares": {"Si": 0.0, "O": 0.92, "Hf": 0.06, "Ti": 0.02, "Gd": 0.01}, "lowest_empty_state_shares": {"Si": 0.01, "O": 0.08, "Hf": 0.01, "Ti": 0.88, "Gd": 0.01}, "threshold_shift_V": -0.704, "largest_force_left_eV_per_angstrom": 1.293, "dopants": {"Gd": {"effective_coordination_number": 5.46, "oxygen_bond_angstrom": 2.285, "share_of_its_oxygens_on_Si": 0.43, "share_of_its_oxygens_on_Hf": 0.52}, "Ti": {"effective_coordination_number": 4.78, "oxygen_bond_angstrom": 1.913, "share_of_its_oxygens_on_Si": 0.39, "share_of_its_oxygens_on_Hf": 0.5}}, "Si_O_Si_bridges": 42, "oxygens_on_one_Si": 13, "O_O_bonds": 0}, "structure_from_the_learned_potentials": {"cell_angstrom": [10.5, 10.5, 29.0], "elements": "Si Si O O O Si O Si Si O O Si O O Si O O O O O O Si O O Si Si Si Si O O O Si O O O O Si O Si O O O O O Si O O O Si O O Si O Si O O Si O O O Si O Si O O O O O Si O Si O Hf O Hf O O O O O O O O O Hf Hf Hf Hf O O O O O O O Hf Hf Hf O O O O O Hf Hf O O O O Hf O Hf O O O Hf O Hf Hf O Hf O O Hf O O O O Hf Hf Hf O Hf O O O O O Hf O Hf O O O O O Ti Gd O O O O O O Ti Gd O O Gd O O Gd O Ti O Ti", "tags": "1101001110111000010010110100001001100010000000110111110001011111001110111111111111212121212221121122212222212222121221221212122121211121211112221111111111111111111111", "positions_angstrom": [[2.475, 4.04, 14.704], [5.688, 7.507, 9.453], [6.332, 1.3, 5.109], [3.181, 1.115, 11.92], [5.314, 8.679, 8.316], [4.929, 1.329, 5.963], [4.562, 3.415, 11.286], [8.436, 4.811, 10.252], [3.16, 10.177, 11.136], [9.841, 3.925, 6.836], [7.246, 4.295, 11.255], [5.658, 1.455, 14.226], [1.65, 9.554, 11.019], [1.359, 10.039, 5.356], [8.41, 9.022, 7.303], [3.289, 8.158, 5.536], [5.456, 6.79, 6.332], [9.996, 4.426, 10.768], [3.045, 9.826, 7.548], [9.927, 9.384, 6.874], [4.417, 6.567, 9.914], [8.284, 3.799, 7.298], [0.711, 7.546, 12.63], [7.004, 1.482, 15.17], [10.483, 0.13, 6.001], [6.783, 8.3, 15.179], [7.74, 1.018, 5.883], [6.879, 6.454, 7.027], [4.402, 2.863, 6.043], [0.426, 1.409, 6.871], [8.669, 6.461, 10.208], [3.821, 6.833, 6.315], [3.861, 0.31, 5.272], [3.291, 9.216, 14.157], [9.478, 3.764, 16.471], [8.003, 7.577, 6.698], [0.567, 2.962, 7.262], [3.082, 6.84, 7.793], [0.363, 8.992, 11.946], [7.867, 2.301, 6.87], [8.279, 9.181, 8.895], [9.19, 0.723, 5.13], [6.716, 6.516, 8.646], [3.444, 5.372, 5.688], [4.472, 10.071, 8.322], [1.948, 3.514, 6.688], [5.547, 0.062, 13.428], [3.951, 0.029, 9.761], [2.856, 9.693, 5.918], [5.543, 5.231, 13.026], [6.072, 2.667, 13.207], [3.325, 5.759, 8.971], [6.694, 8.097, 10.605], [5.881, 3.944, 12.163], [8.104, 3.951, 8.889], [0.556, 2.949, 8.88], [3.469, 4.04, 6.638], [7.895, 9.271, 14.18], [7.447, 10.14, 6.665], [5.808, 7.5, 16.378], [3.207, 2.74, 11.94], [4.187, 9.078, 11.791], [0.954, 3.978, 10.094], [1.847, 3.224, 11.195], [3.98, 4.497, 8.143], [5.157, 0.792, 7.496], [1.913, 5.258, 9.634], [7.932, 7.012, 15.274], [4.65, 9.202, 13.347], [7.414, 4.981, 6.602], [8.309, 8.106, 10.195], [9.451, 8.782, 11.107], [7.938, 6.695, 19.796], [9.982, 6.148, 17.866], [7.91, 1.407, 19.824], [2.054, 3.032, 15.96], [9.637, 0.248, 20.201], [6.001, 2.413, 20.124], [4.737, 5.009, 18.688], [10.25, 0.796, 17.934], [6.568, 4.062, 16.154], [9.5, 2.783, 20.21], [2.488, 9.652, 23.882], [6.034, 7.607, 20.012], [2.485, 2.968, 22.357], [0.289, 2.076, 16.47], [5.985, 8.217, 22.363], [9.404, 9.498, 18.623], [4.236, 6.814, 21.877], [7.428, 10.238, 18.844], [9.487, 9.648, 23.887], [7.735, 9.336, 22.07], [2.485, 1.592, 23.829], [9.458, 8.067, 20.226], [3.181, 3.236, 13.484], [4.238, 0.303, 23.454], [2.692, 9.337, 18.64], [9.362, 4.175, 18.567], [2.486, 6.843, 23.832], [0.736, 9.336, 22.067], [0.739, 6.815, 21.876], [7.974, 7.875, 18.113], [0.736, 4.086, 22.064], [5.986, 2.969, 22.357], [7.737, 0.302, 23.455], [2.483, 4.401, 23.884], [7.734, 6.816, 21.876], [2.225, 5.623, 19.232], [4.235, 1.565, 21.873], [7.736, 5.552, 23.456], [0.738, 1.564, 21.871], [9.486, 2.968, 22.357], [9.639, 5.47, 20.181], [5.987, 4.397, 23.886], [4.677, 10.211, 18.852], [4.235, 5.552, 23.458], [7.737, 1.564, 21.872], [5.988, 8.76, 18.044], [0.737, 5.552, 23.455], [9.486, 6.839, 23.83], [0.81, 1.53, 19.686], [4.236, 4.086, 22.069], [2.475, 7.921, 20.271], [9.486, 8.218, 22.361], [2.345, 0.172, 20.154], [4.239, 9.338, 22.066], [9.486, 1.588, 23.826], [9.357, 1.574, 15.168], [2.487, 8.219, 22.36], [4.063, 1.443, 19.7], [0.737, 0.303, 23.453], [1.384, 0.678, 15.412], [4.043, 6.543, 19.749], [8.5, 4.284, 13.973], [5.985, 9.646, 23.891], [4.091, 7.825, 18.289], [9.487, 4.399, 23.884], [2.546, 2.797, 20.171], [6.133, 3.637, 18.087], [0.675, 3.215, 18.311], [0.659, 6.804, 19.664], [5.987, 1.586, 23.824], [7.737, 4.086, 22.067], [5.983, 6.838, 23.832], [0.769, 8.511, 18.416], [3.483, 4.979, 15.583], [9.334, 7.307, 16.477], [10.112, 5.881, 13.524], [0.183, 9.981, 13.192], [1.16, 4.698, 14.109], [4.391, 1.522, 15.223], [5.669, 8.03, 13.952], [7.443, 5.052, 18.829], [2.941, 9.546, 16.648], [8.134, 3.221, 15.26], [5.449, 5.706, 15.057], [9.44, 9.258, 16.446], [4.497, 2.494, 17.978], [1.281, 9.009, 14.739], [7.901, 2.599, 18.202], [6.752, 9.632, 16.257], [2.792, 3.935, 17.925], [0.162, 7.093, 15.338], [8.282, 10.484, 15.355], [2.356, 1.2, 17.965], [2.995, 0.794, 16.207]]}, "structure_after_r2SCAN": {"cell_angstrom": [10.5, 10.5, 29.0], "elements": "Si Si O O O Si O Si Si O O Si O O Si O O O O O O Si O O Si Si Si Si O O O Si O O O O Si O Si O O O O O Si O O O Si O O Si O Si O O Si O O O Si O Si O O O O O Si O Si O Hf O Hf O O O O O O O O O Hf Hf Hf Hf O O O O O O O Hf Hf Hf O O O O O Hf Hf O O O O Hf O Hf O O O Hf O Hf Hf O Hf O O Hf O O O O Hf Hf Hf O Hf O O O O O Hf O Hf O O O O O Ti Gd O O O O O O Ti Gd O O Gd O O Gd O Ti O Ti", "tags": "1101001110111000010010110100001001100010000000110111110001011111001110111111111111212121212221121122212222212222121221221212122121211121211112221111111111111111111111", "positions_angstrom": [[2.887, 4.281, 14.531], [5.693, 7.511, 9.451], [6.332, 1.3, 5.109], [3.34, 1.218, 11.856], [5.314, 8.679, 8.316], [4.929, 1.329, 5.963], [4.621, 3.579, 11.166], [8.49, 4.885, 10.2], [3.125, 10.268, 11.165], [9.841, 3.925, 6.836], [7.303, 4.438, 11.195], [6.085, 1.474, 13.944], [1.508, 9.911, 11.182], [1.359, 10.039, 5.356], [8.41, 9.022, 7.303], [3.289, 8.158, 5.536], [5.456, 6.79, 6.332], [10.055, 4.495, 10.734], [3.045, 9.826, 7.548], [9.927, 9.384, 6.874], [4.425, 6.573, 9.916], [8.284, 3.799, 7.298], [0.834, 7.853, 12.659], [7.627, 1.396, 14.541], [10.483, 0.13, 6.001], [7.11, 8.382, 14.946], [7.74, 1.018, 5.883], [6.879, 6.454, 7.027], [4.402, 2.863, 6.043], [0.426, 1.409, 6.871], [8.744, 6.544, 10.177], [3.821, 6.833, 6.315], [3.861, 0.31, 5.272], [3.64, 9.749, 14.259], [9.965, 3.737, 16.352], [8.003, 7.577, 6.698], [0.567, 2.962, 7.262], [3.082, 6.84, 7.793], [0.238, 9.23, 12.04], [7.867, 2.301, 6.87], [8.279, 9.181, 8.895], [9.19, 0.723, 5.13], [6.716, 6.516, 8.646], [3.444, 5.372, 5.688], [4.472, 10.071, 8.322], [1.948, 3.514, 6.688], [5.808, 0.176, 13.003], [3.923, -0.035, 9.77], [2.856, 9.693, 5.918], [5.647, 5.37, 12.942], [6.228, 2.806, 13.031], [3.343, 5.764, 8.971], [6.689, 8.111, 10.61], [5.94, 4.085, 12.058], [8.104, 3.951, 8.889], [0.556, 2.949, 8.88], [3.469, 4.04, 6.638], [8.12, 9.117, 13.77], [7.447, 10.14, 6.665], [6.2, 7.639, 16.224], [3.334, 2.831, 11.884], [3.993, 9.049, 11.867], [0.998, 3.975, 10.082], [1.901, 3.254, 11.206], [3.98, 4.497, 8.143], [5.157, 0.792, 7.496], [1.928, 5.263, 9.618], [8.22, 7.001, 15.077], [4.85, 9.376, 13.249], [7.414, 4.981, 6.602], [8.304, 8.162, 10.216], [9.39, 8.905, 11.167], [8.514, 6.696, 19.592], [10.385, 6.155, 17.733], [8.476, 1.381, 19.643], [2.224, 3.403, 15.724], [10.181, 0.224, 20.002], [6.574, 2.413, 19.96], [5.337, 5.089, 18.469], [10.877, 0.704, 17.772], [7.083, 3.929, 16.031], [10.043, 2.764, 20.044], [3.062, 9.631, 23.681], [6.615, 7.634, 19.828], [3.06, 2.946, 22.156], [0.87, 2.052, 16.332], [6.559, 8.195, 22.161], [9.969, 9.487, 18.412], [4.81, 6.792, 21.675], [7.979, 10.225, 18.672], [10.061, 9.627, 23.686], [8.309, 9.314, 21.868], [3.059, 1.57, 23.628], [9.988, 8.064, 20.044], [3.464, 3.219, 13.443], [4.812, 0.281, 23.253], [3.201, 9.297, 18.427], [9.903, 4.149, 18.403], [3.06, 6.821, 23.631], [1.31, 9.314, 21.865], [1.313, 6.793, 21.674], [8.489, 7.888, 17.898], [1.31, 4.064, 21.863], [6.56, 2.947, 22.156], [8.311, 0.28, 23.254], [3.058, 4.379, 23.682], [8.308, 6.794, 21.675], [2.785, 5.672, 18.99], [4.809, 1.543, 21.672], [8.31, 5.53, 23.254], [1.312, 1.542, 21.67], [10.06, 2.946, 22.155], [10.208, 5.456, 20.018], [6.561, 4.375, 23.685], [5.189, 10.27, 18.527], [4.81, 5.53, 23.256], [8.311, 1.542, 21.671], [6.55, 8.839, 17.859], [1.311, 5.53, 23.253], [10.06, 6.817, 23.628], [1.336, 1.524, 19.506], [4.81, 4.065, 21.868], [3.023, 7.935, 20.093], [10.06, 8.196, 22.16], [2.889, 0.211, 19.843], [4.813, 9.317, 21.864], [10.06, 1.566, 23.624], [9.875, 1.561, 15.132], [3.061, 8.197, 22.158], [4.605, 1.453, 19.494], [1.311, 0.281, 23.252], [1.859, 0.781, 15.089], [4.598, 6.576, 19.545], [8.946, 4.245, 13.833], [6.56, 9.624, 23.69], [4.657, 7.881, 18.14], [10.061, 4.377, 23.683], [3.093, 2.767, 19.981], [6.688, 3.621, 17.996], [1.2, 3.168, 18.176], [1.202, 6.792, 19.5], [6.561, 1.565, 23.623], [8.311, 4.065, 21.866], [6.557, 6.816, 23.631], [1.268, 8.469, 18.295], [3.961, 5.062, 15.49], [9.657, 7.233, 16.292], [10.459, 5.862, 13.266], [-0.099, 10.101, 13.398], [1.826, 5.133, 13.72], [5.003, 1.488, 15.166], [5.796, 8.186, 13.874], [7.997, 5.03, 18.693], [3.022, 9.267, 16.478], [8.648, 3.136, 15.133], [6.009, 5.674, 15.01], [10.008, 9.167, 16.123], [5.034, 2.569, 17.897], [1.48, 8.969, 14.723], [8.448, 2.576, 18.049], [7.393, 9.675, 15.997], [3.328, 3.962, 17.66], [0.499, 6.929, 15.176], [8.915, 10.382, 14.777], [2.932, 1.213, 17.484], [3.505, 0.483, 15.776]]}, "run_times": ["melt and quench of 2 cells with the learned potential PET-MAD, 64 runs (166 atoms): 3,699 to 5,642 s each on 4 vCPUs (AMD EPYC).", "r²SCAN relaxation in VASP, 128 runs (166 atoms): 1,316 to 18,866 s each on 16 vCPUs (AMD EPYC, Intel Xeon).", "HSE06 single point in VASP, 4 runs (166 atoms): 1,279 to 2,992 s each on 16 vCPUs (AMD EPYC, Intel Xeon)."]}